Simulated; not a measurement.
{"formula": "AgCuTiS3", "space_group": "P2_1/m", "property": "Bader charges", "method": {"name": "r²SCAN, with Bader's analysis of the density", "program": "our DFT code", "known_error": "In our tests on over 100 crystals, our DFT code's and VASP's mean charges of an element differed by 0.01 e in the median, and by about 0.3 e at most, in perchlorates, where our DFT code's match a calculation with all the electrons."}, "notes": ["Sites are numbered by element in the order of the structure's list, and are given only where an element's atoms differ by 0.05 e or more.", "A Bader charge is not an oxidation state: in a salt it's usually smaller, and in an alloy it also counts how the atoms share the space.", "Our own script averages the atoms' charges, and gives any maximum of the density on a bond between two like atoms of a non-metal or metalloid to those atoms.", "The remaining notes are on the crystal's structure and ground state.", "r²SCAN puts Cu's and Ag's filled d levels too high, so such a compound's gap is typically 0.6 to 1.1 eV too narrow, and can close."], "structure": {"cell": {"a": 7.037, "b": 3.552, "c": 9.198, "beta": 107.45}, "sites": [["Ag", "2e", 0.1257, 0.25, 0.129], ["Cu", "2e", 0.8728, 0.25, 0.4253], ["Ti", "2e", 0.352, 0.25, 0.8056], ["S", "2e", 0.0031, 0.25, 0.6892], ["S", "2e", 0.5411, 0.25, 0.326], ["S", "2e", 0.6933, 0.25, 1.0071]], "relaxed_in": "r²SCAN", "starting_structure": "a calculated one from the Alexandria database"}, "values": {"mean_charges_e": {"Ag": 0.52, "Cu": 0.49, "Ti": 1.83, "S": -0.95}, "charges_of_unlike_sites_e": {"S1": -0.9, "S2": -0.92, "S3": -1.02}, "mean_basin_volumes_Å3": {"Ag": 18.0, "Cu": 12.5, "Ti": 9.0, "S": 23.4}}, "ground_state": {"method": "r²SCAN", "program": "our DFT code", "energy_above_hull_meV_per_atom": 40, "magnetic_order": "none"}, "run_times": {"this_property": ["Our DFT code, r²SCAN single point with Bader charges (12 atoms, 168 k-points): 27 s on 4 vCPUs (AMD EPYC)."]}}